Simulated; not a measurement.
{"formula": "Ag2Au3Zn2", "space_group": "C2/m", "property": "electric field gradients and quadrupole couplings", "method": {"name": "r²SCAN", "program": "dft", "known_error": "These runs use's own PAW data, which differ from the ground state's."}, "notes": ["The gradients are for atoms at rest. Vzz is the tensor's principal value of largest size. A coupling is the size of eQVzz/h, for the isotope's tabulated quadrupole moment Q (Stone, IAEA, INDC(NDS)-0833, 2021). A site's number counts its element's sites in the structure's order.", "Spin–orbit coupling is left out, which can move the gradients at and beside Au. In our tests it moved some heavy elements' by next to nothing, and Bi's in Bi₂Se₃ by over half."], "caution": "Some of these results are doubtful; see the notes after them.", "values": {"sites": {"Ag": {"Vzz_1e21_V_per_m2": 3.76, "asymmetry": 0.01}, "Au1": {"Vzz_1e21_V_per_m2": -11.0, "asymmetry": 0.83, "Vzz_axis": "at 70° to its shortest bond (to Zn)", "isotope": "197Au", "quadrupole_coupling_size_MHz": 146, "highest_NQR_line_MHz": 80.8}, "Au2": {"Vzz_1e21_V_per_m2": -5.2, "asymmetry": 0.24, "Vzz_axis": "at 51° to its shortest bond (to Zn)", "isotope": "197Au", "quadrupole_coupling_size_MHz": 68.8, "highest_NQR_line_MHz": 34.7}, "Zn": {"Vzz_1e21_V_per_m2": -1.16, "asymmetry": 0.74, "isotope": "67Zn", "quadrupole_coupling_size_MHz": 3.41, "highest_NQR_line_MHz": 0.943}}}, "structure": {"cell": {"a": 8.929, "b": 4.052, "c": 6.482, "beta": 100.13}, "sites": [["Ag", "4i", 0.4189, 0, 0.2669], ["Au", "2a", 0, 0, 0], ["Au", "4i", 0.1415, 0, 0.4307], ["Zn", "4i", 0.2905, 0, 0.8411]], "relaxed_in": "r²SCAN", "starting_structure": "a calculated one from the Alexandria database"}, "ground_state": {"method": "r²SCAN", "program": "dft", "energy_above_hull_meV_per_atom": 43, "magnetic_order": "none"}, "notes_on_the_results": {"notes": ["By Löwdin's projections in the DFT code, Au1's d orbitals hold 9.79 electrons, and dxy + dx²−y² − (dxz + dyz)/2 − dz² is 0.00, with z along the axis of Vzz; Au2's d orbitals hold 9.79 electrons, and dxy + dx²−y² − (dxz + dyz)/2 − dz² is +0.01, with z along the axis of Vzz. These counts move charge from anions to cations, so they compare only between sites with like neighbours, and to about 0.03 electron. A positive imbalance makes Vzz more positive, but uneven p orbitals, which aren't counted, often outweigh it.", "The gradient at Au1 and Au2 is less sure than the known error says. Those of linear gold(I) were 11 to 38% too small, and those of square-planar gold(III) up to 1.9 mm/s off, most of all where the measured one is near zero.", "At Ag and Zn, a coarser mesh of k-points may change the gradient by up to a quarter, or by 0.04 × 10²¹ V/m² where it is small.", "Where the asymmetry is near 1, Vzz's sign and axis say little."]}, "run_times": {"this_property": ["r²SCAN single point with electric field gradients (7 atoms, 3,520 k-points): 28 s on 16 vCPUs (Intel Xeon).", "r²SCAN single point with electric field gradients on a coarser k-mesh as a check (7 atoms, 1,600 k-points): 49 s on 4 vCPUs (Intel Xeon).", "r²SCAN single point (7 atoms, 784 k-points): 17 s on 16 vCPUs (AMD EPYC).", "Together these used 15 vCPU-minutes."]}}